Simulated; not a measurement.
{"material": "amorphous HfTiO₄ on GaP", "family": "amorphous insulators on silicon, germanium and other cubic channels", "design": {"channel": "GaP", "host": "Ti", "guest": "Hf", "share": 0.5, "nitrogen": 0}, "what": "one periodic stack of amorphous HfTiO₄ and GaP(001), with two interfaces", "formula": "Ga48Hf20Ti20O92P40", "method": "A stack is periodic, with two abrupt interfaces on GaP(001), and has no native oxide, interlayer, hydrogen or fixed charge. Both of the channel's faces end in Ga. The insulator has just enough extra anions to take the electrons of the faces' cut bonds. The insulator was melted and quenched between the faces by the learned potential PET-MAD, with every mass set to 25 u, under restraints that keep the channel whole, its back bonds free of anions, the anions apart and the film unpolarised. Then r²SCAN relaxed it for up to about eight steps at one k-point, with the channel's inner planes held, and lined up the two sides by the potentials at their atoms. The insulator's edges are medians over 6 cells of the glass alone, which PET-MAD quenched and r²SCAN relaxed. They are from PBE0 with 1/ε∞ of exact exchange, in one snapshot of PET-MAD's zero-point and 300 K vibrations. The channel's edges are HSE06's at r²SCAN's lattice, with the valence edge raised as spin–orbit coupling raises r²SCAN's. The code is our DFT code, but for the channel's lattice and spin–orbit shift and the glass's ε∞, which are VASP's.", "check_against_measurements": {"summary": "This method failed its check, against internal photoemission from one group on 12 channels and photoemission from seven groups on silicon. Between channels, a change in the insulator's conduction edge over the channel's valence edge was 0.68 eV off (root mean square), where 0.5 was allowed and predicting no change gives 0.70. A change of insulator was 0.69 eV off for electrons, against 0.64, and 0.87 for holes, against 0.92. Without silica, both were about twice as far off as predicting no change. Against internal photoemission, the conduction edges of insulators other than silica lay 0.5 eV too low on silicon, on average, and 0.5 eV too high on germanium. Barriers for holes were 0.7 eV too high on average, and Al₂O₃'s and HfO₂'s on silicon 0.9 to 2.3 eV too high. Nine of the alloy channels weren't compared, SiGe among them. The channel's gap, which the barrier for electrons subtracts, is unchecked, as are the density, the permittivity and the bonds.", "properties": {}}, "caveats": ["The potential feels no long-range field, and it sets where the ions near the interface end up, and so the interface's dipole. Melting eight pairs again in r²SCAN moved their mean barriers by up to 0.7 eV, and the standard errors leave that out.", "A stack has a gap if r²SCAN gives it over 0.3 eV at its one k-point. The others are averaged in, and the mean is unsound if they are the majority.", "By our own rule, a cell is partly crystallised if its cations' strongest Bragg peak is over half a perfect crystal's. Glassy ones have 0.15 to 0.4 of it, and some lie between.", "The hybrid's gaps of these glasses can miss those of real films by about 2 eV either way. Silica's is 9.9 eV against a measured 8.9 (Afanas'ev and Stesmans, 2000)."], "this_stack": {"electron_barrier_ev": 0.554, "hole_barrier_ev": 2.336, "r2scan_gap_at_one_k_point_ev": 2.03}, "mean_of_all_stacks": {"electron_barrier_ev": 0.524, "hole_barrier_ev": 2.368, "percent_with_a_gap": 100.0}, "partly_crystallised": false, "strongest_bragg_peak_of_the_cations": 0.362, "mean_atom_of_the_channel_faces": {"bonds_to_insulator_anions": 2.125, "bonds_to_insulator_cations": 0.0, "bonds_along_the_face": 0.0, "share_with_under_four_bonds": 0.0}, "largest_force_left_ev_angstrom": 0.064, "quench_ps": 14.4, "structure_from_learned_potential": {"lattice_angstrom": [[10.9, 0.0, 0.0], [0.0, 10.9, 0.0], [0.0, 0.0, 30.65]], "sites_fractional": [["Ga", 0.0129, 0.0259, 0.4419], ["Ga", 0.2362, 0.2444, 0.4418], ["Ga", 0.982, 0.4766, 0.4412], ["Ga", 0.2569, 0.7631, 0.4403], ["Ga", 0.4813, 0.9759, 0.4384], ["Ga", 0.7541, 0.2681, 0.4502], ["Ga", 0.5096, 0.515, 0.447], ["Ga", 0.7431, 0.7429, 0.445], ["P", 0.1215, 0.3737, 0.3973], ["P", 0.373, 0.1246, 0.4], ["P", 0.1206, 0.8806, 0.3998], ["P", 0.3731, 0.6223, 0.4007], ["P", 0.6206, 0.3757, 0.4031], ["P", 0.8665, 0.1322, 0.4017], ["P", 0.6298, 0.8732, 0.3991], ["P", 0.8781, 0.6279, 0.4014], ["Ga", 0.9951, 0.2478, 0.3549], ["Ga", 0.2494, 0.0005, 0.3548], ["Ga", 0.0, 0.7511, 0.3556], ["Ga", 0.2495, 0.5, 0.3554], ["Ga", 0.5006, 0.2509, 0.3567], ["Ga", 0.7515, 0.003, 0.3557], ["Ga", 0.4999, 0.7467, 0.3556], ["Ga", 0.748, 0.5, 0.3571], ["P", 0.125, 0.125, 0.3112], ["P", 0.375, 0.375, 0.3112], ["P", 0.125, 0.625, 0.3112], ["P", 0.375, 0.875, 0.3112], ["P", 0.625, 0.125, 0.3112], ["P", 0.875, 0.375, 0.3112], ["P", 0.625, 0.625, 0.3112], ["P", 0.875, 0.875, 0.3112], ["Ga", 0.0, 0.0, 0.2667], ["Ga", 0.25, 0.25, 0.2667], ["Ga", 0.0, 0.5, 0.2667], ["Ga", 0.25, 0.75, 0.2667], ["Ga", 0.5, 0.0, 0.2667], ["Ga", 0.75, 0.25, 0.2667], ["Ga", 0.5, 0.5, 0.2667], ["Ga", 0.75, 0.75, 0.2667], ["P", 0.125, 0.375, 0.2223], ["P", 0.375, 0.125, 0.2223], ["P", 0.125, 0.875, 0.2223], ["P", 0.375, 0.625, 0.2223], ["P", 0.625, 0.375, 0.2223], ["P", 0.875, 0.125, 0.2223], ["P", 0.625, 0.875, 0.2223], ["P", 0.875, 0.625, 0.2223], ["Ga", 0.0, 0.25, 0.1778], ["Ga", 0.25, 0.0, 0.1778], ["Ga", 0.0, 0.75, 0.1778], ["Ga", 0.25, 0.5, 0.1778], ["Ga", 0.5, 0.25, 0.1778], ["Ga", 0.75, 0.0, 0.1778], ["Ga", 0.5, 0.75, 0.1778], ["Ga", 0.75, 0.5, 0.1778], ["P", 0.125, 0.125, 0.1334], ["P", 0.375, 0.375, 0.1334], ["P", 0.125, 0.625, 0.1334], ["P", 0.375, 0.875, 0.1334], ["P", 0.625, 0.125, 0.1334], ["P", 0.875, 0.375, 0.1334], ["P", 0.625, 0.625, 0.1334], ["P", 0.875, 0.875, 0.1334], ["Ga", 0.0088, 0.9963, 0.0863], ["Ga", 0.2443, 0.254, 0.0903], ["Ga", 0.003, 0.5002, 0.0884], ["Ga", 0.2539, 0.7448, 0.0868], ["Ga", 0.5033, 0.997, 0.0875], ["Ga", 0.7536, 0.2459, 0.0873], ["Ga", 0.5108, 0.4868, 0.0889], ["Ga", 0.7482, 0.7531, 0.0891], ["P", 0.1264, 0.3769, 0.0424], ["P", 0.3719, 0.1301, 0.0493], ["P", 0.1394, 0.8715, 0.0392], ["P", 0.3877, 0.6106, 0.0462], ["P", 0.626, 0.3612, 0.0388], ["P", 0.8932, 0.1357, 0.0449], ["P", 0.6317, 0.8741, 0.039], ["P", 0.8822, 0.6368, 0.0455], ["Ga", 0.0348, 0.2395, 0.9883], ["Ga", 0.2654, 0.0224, 0.9946], ["Ga", 0.9778, 0.7852, 0.9963], ["Ga", 0.2712, 0.4841, 0.9984], ["Ga", 0.4553, 0.2544, 0.993], ["Ga", 0.7775, 0.0058, 0.0017], ["Ga", 0.5337, 0.7077, 0.0015], ["Ga", 0.761, 0.5045, 0.006], ["O", 0.6611, 0.6518, 0.6872], ["O", 0.1152, 0.4426, 0.765], ["Hf", 0.0324, 0.517, 0.9315], ["O", 0.496, 0.6289, 0.8094], ["Hf", 0.8181, 0.6497, 0.7265], ["Hf", 0.9353, 0.7651, 0.8793], ["O", 0.1913, 0.6, 0.9607], ["O", 0.7147, 0.171, 0.8741], ["O", 0.9356, 0.6541, 0.6725], ["O", 0.5125, 0.8269, 0.6473], ["Ti", 0.915, 0.4272, 0.5351], ["Ti", 0.1976, 0.8518, 0.8436], ["O", 0.6708, 0.208, 0.4971], ["Hf", 0.2553, 0.3092, 0.8961], ["Ti", 0.3204, 0.386, 0.7784], ["O", 0.4778, 0.8016, 0.7448], ["Ti", 0.1816, 0.1261, 0.8145], ["O", 0.2947, 0.7115, 0.8807], ["O", 0.7569, 0.6902, 0.8851], ["Hf", 0.931, 0.9051, 0.7742], ["O", 0.0716, 0.1796, 0.774], ["O", 0.5847, 0.585, 0.597], ["Ti", 0.6435, 0.5182, 0.6484], ["O", 0.2297, 0.0279, 0.6232], ["Ti", 0.7714, 0.4368, 0.798], ["O", 0.6336, 0.3482, 0.9235], ["O", 0.6271, 0.6308, 0.4631], ["O", 0.5309, 0.0008, 0.4952], ["O", 0.5677, 0.0927, 0.8151], ["Hf", 0.3312, 0.1697, 0.5958], ["Hf", 0.0683, 0.1281, 0.5344], ["O", 0.4082, 0.4239, 0.8747], ["O", 0.8235, 0.7576, 0.5922], ["O", 0.301, 0.8154, 0.7974], ["O", 0.0855, 0.96, 0.8149], ["O", 0.159, 0.4678, 0.88], ["O", 0.746, 0.1985, 0.711], ["Ti", 0.3819, 0.4213, 0.6763], ["Hf", 0.3545, 0.6674, 0.7593], ["O", 0.3514, 0.3653, 0.9641], ["O", 0.9751, 0.6981, 0.9443], ["O", 0.7991, 0.0405, 0.7884], ["Hf", 0.0735, 0.7712, 0.6991], ["O", 0.4585, 0.041, 0.5712], ["Ti", 0.8276, 0.3346, 0.6913], ["O", 0.8313, 0.8275, 0.8259], ["O", 0.0033, 0.9985, 0.5785], ["O", 0.4543, 0.2771, 0.5578], ["O", 0.1417, 0.1444, 0.8808], ["O", 0.7727, 0.768, 0.5045], ["O", 0.4169, 0.1931, 0.8818], ["O", 0.9068, 0.9264, 0.9732], ["O", 0.996, 0.5367, 0.5787], ["O", 0.0404, 0.7594, 0.5555], ["O", 0.8704, 0.3771, 0.4703], ["Ti", 0.3702, 0.3986, 0.5295], ["Ti", 0.7487, 0.2212, 0.9299], ["Hf", 0.3873, 0.9044, 0.5327], ["O", 0.2776, 0.5517, 0.8086], ["O", 0.4079, 0.1165, 0.9599], ["O", 0.7666, 0.4979, 0.5402], ["Ti", 0.961, 0.6829, 0.6081], ["O", 0.9892, 0.3057, 0.6912], ["Hf", 0.435, 0.7057, 0.6099], ["O", 0.4239, 0.7137, 0.9562], ["O", 0.678, 0.4489, 0.8504], ["O", 0.0778, 0.7191, 0.8339], ["O", 0.1239, 0.0975, 0.9722], ["O", 0.3854, 0.4993, 0.7341], ["O", 0.086, 0.7948, 0.6337], ["Hf", 0.0801, 0.5304, 0.8249], ["O", 0.2635, 0.5199, 0.5522], ["O", 0.3341, 0.2952, 0.6416], ["Ti", 0.4024, 0.5833, 0.8584], ["O", 0.3297, 0.9657, 0.857], ["O", 0.8044, 0.4549, 0.7327], ["O", 0.9237, 0.4258, 0.8126], ["O", 0.235, 0.2923, 0.8262], ["O", 0.5465, 0.6295, 0.8859], ["Hf", 0.6012, 0.8485, 0.7029], ["O", 0.1981, 0.6943, 0.4894], ["Ti", 0.1325, 0.6147, 0.5335], ["O", 0.5687, 0.0135, 0.7357], ["Ti", 0.2794, 0.7494, 0.9386], ["O", 0.3711, 0.564, 0.6459], ["O", 0.1181, 0.1457, 0.4686], ["O", 0.847, 0.4652, 0.9518], ["Ti", 0.6807, 0.133, 0.7617], ["O", 0.4979, 0.5019, 0.5088], ["O", 0.3236, 0.3469, 0.4768], ["Hf", 0.7116, 0.9855, 0.8522], ["O", 0.0289, 0.9328, 0.7209], ["O", 0.2067, 0.2324, 0.5558], ["O", 0.2967, 0.8009, 0.5818], ["O", 0.5709, 0.9751, 0.8982], ["O", 0.107, 0.3461, 0.9446], ["O", 0.3669, 0.871, 0.4655], ["Ti", 0.1549, 0.9123, 0.5929], ["O", 0.0962, 0.8721, 0.899], ["Hf", 0.5607, 0.2837, 0.8499], ["Ti", 0.6045, 0.1024, 0.5349], ["O", 0.7809, 0.4271, 0.6433], ["O", 0.5079, 0.7596, 0.5479], ["O", 0.9545, 0.9876, 0.4961], ["O", 0.7372, 0.6144, 0.7885], ["O", 0.2164, 0.9829, 0.5373], ["O", 0.3034, 0.9195, 0.9462], ["O", 0.2709, 0.3035, 0.7256], ["O", 0.6877, 0.1147, 0.967], ["O", 0.9716, 0.7203, 0.755], ["Hf", 0.4439, 0.9563, 0.7913], ["O", 0.7305, 0.0094, 0.5532], ["O", 0.548, 0.4035, 0.6726], ["O", 0.5915, 0.8523, 0.8242], ["O", 0.0346, 0.5126, 0.4978], ["O", 0.7727, 0.8343, 0.7286], ["O", 0.9172, 0.1929, 0.94], ["Ti", 0.1039, 0.3014, 0.7353], ["O", 0.233, 0.7105, 0.7151], ["O", 0.6454, 0.6004, 0.9739], ["O", 0.9504, 0.2682, 0.5458], ["O", 0.3099, 0.0767, 0.7813], ["O", 0.4625, 0.3312, 0.796], ["O", 0.9552, 0.5713, 0.8761], ["Hf", 0.0223, 0.0398, 0.9181], ["Ti", 0.6477, 0.6961, 0.8339], ["Hf", 0.6411, 0.6283, 0.5307], ["O", 0.8699, 0.968, 0.8886], ["Hf", 0.8701, 0.89, 0.5448], ["O", 0.6938, 0.2827, 0.7922], ["Ti", 0.4214, 0.0308, 0.9068], ["Hf", 0.6895, 0.5298, 0.913]]}, "structure_after_r2scan": {"lattice_angstrom": [[10.9, 0.0, 0.0], [0.0, 10.9, 0.0], [0.0, 0.0, 30.65]], "sites_fractional": [["Ga", 0.0112, 0.0264, 0.4427], ["Ga", 0.2356, 0.2442, 0.4424], ["Ga", 0.9829, 0.4786, 0.4417], ["Ga", 0.2608, 0.7608, 0.4421], ["Ga", 0.4787, 0.9813, 0.4396], ["Ga", 0.7568, 0.2702, 0.4498], ["Ga", 0.5135, 0.5157, 0.4473], ["Ga", 0.7417, 0.7472, 0.4455], ["P", 0.1225, 0.3755, 0.3979], ["P", 0.371, 0.1263, 0.3997], ["P", 0.1214, 0.8791, 0.4018], ["P", 0.3751, 0.622, 0.401], ["P", 0.622, 0.3766, 0.4028], ["P", 0.8678, 0.1333, 0.4016], ["P", 0.6283, 0.8782, 0.4001], ["P", 0.8777, 0.6302, 0.4023], ["Ga", 0.9967, 0.249, 0.355], ["Ga", 0.2483, 0.9995, 0.3552], ["Ga", 0.0009, 0.7516, 0.356], ["Ga", 0.2507, 0.5005, 0.3553], ["Ga", 0.5008, 0.2514, 0.3564], ["Ga", 0.7521, 0.0038, 0.3556], ["Ga", 0.5008, 0.7483, 0.356], ["Ga", 0.749, 0.5014, 0.3571], ["P", 0.125, 0.125, 0.3112], ["P", 0.375, 0.375, 0.3112], ["P", 0.125, 0.625, 0.3112], ["P", 0.375, 0.875, 0.3112], ["P", 0.625, 0.125, 0.3112], ["P", 0.875, 0.375, 0.3112], ["P", 0.625, 0.625, 0.3112], ["P", 0.875, 0.875, 0.3112], ["Ga", 0.0, 0.0, 0.2667], ["Ga", 0.25, 0.25, 0.2667], ["Ga", 0.0, 0.5, 0.2667], ["Ga", 0.25, 0.75, 0.2667], ["Ga", 0.5, 0.0, 0.2667], ["Ga", 0.75, 0.25, 0.2667], ["Ga", 0.5, 0.5, 0.2667], ["Ga", 0.75, 0.75, 0.2667], ["P", 0.125, 0.375, 0.2223], ["P", 0.375, 0.125, 0.2223], ["P", 0.125, 0.875, 0.2223], ["P", 0.375, 0.625, 0.2223], ["P", 0.625, 0.375, 0.2223], ["P", 0.875, 0.125, 0.2223], ["P", 0.625, 0.875, 0.2223], ["P", 0.875, 0.625, 0.2223], ["Ga", 0.0, 0.25, 0.1778], ["Ga", 0.25, 0.0, 0.1778], ["Ga", 0.0, 0.75, 0.1778], ["Ga", 0.25, 0.5, 0.1778], ["Ga", 0.5, 0.25, 0.1778], ["Ga", 0.75, 0.0, 0.1778], ["Ga", 0.5, 0.75, 0.1778], ["Ga", 0.75, 0.5, 0.1778], ["P", 0.125, 0.125, 0.1334], ["P", 0.375, 0.375, 0.1334], ["P", 0.125, 0.625, 0.1334], ["P", 0.375, 0.875, 0.1334], ["P", 0.625, 0.125, 0.1334], ["P", 0.875, 0.375, 0.1334], ["P", 0.625, 0.625, 0.1334], ["P", 0.875, 0.875, 0.1334], ["Ga", 0.0069, 0.9972, 0.0867], ["Ga", 0.2447, 0.2537, 0.0904], ["Ga", 0.0021, 0.5003, 0.0887], ["Ga", 0.2515, 0.7465, 0.0872], ["Ga", 0.5026, 0.9975, 0.0877], ["Ga", 0.751, 0.2474, 0.0875], ["Ga", 0.509, 0.4879, 0.089], ["Ga", 0.7473, 0.7529, 0.0891], ["P", 0.1231, 0.3743, 0.043], ["P", 0.3706, 0.1287, 0.049], ["P", 0.1354, 0.8723, 0.0395], ["P", 0.3817, 0.6101, 0.0471], ["P", 0.6208, 0.3601, 0.0389], ["P", 0.889, 0.1351, 0.045], ["P", 0.628, 0.8724, 0.0393], ["P", 0.8806, 0.6357, 0.0456], ["Ga", 0.0264, 0.2378, 0.9892], ["Ga", 0.2593, 0.023, 0.9945], ["Ga", 0.9734, 0.7844, 0.9968], ["Ga", 0.2651, 0.4842, 0.9991], ["Ga", 0.4487, 0.2538, 0.9917], ["Ga", 0.772, 0.0043, 0.0024], ["Ga", 0.5258, 0.7075, 0.0025], ["Ga", 0.755, 0.5046, 0.0069], ["O", 0.6487, 0.646, 0.6903], ["O", 0.1012, 0.4391, 0.7652], ["Hf", 0.0238, 0.5156, 0.9324], ["O", 0.4844, 0.6263, 0.8106], ["Hf", 0.81, 0.6425, 0.7265], ["Hf", 0.9251, 0.7614, 0.88], ["O", 0.1819, 0.5989, 0.9623], ["O", 0.7024, 0.1679, 0.8752], ["O", 0.9264, 0.6533, 0.6724], ["O", 0.5178, 0.8299, 0.6477], ["Ti", 0.9193, 0.427, 0.5352], ["Ti", 0.1841, 0.8504, 0.8442], ["O", 0.6682, 0.2147, 0.4964], ["Hf", 0.2447, 0.3056, 0.8975], ["Ti", 0.3091, 0.3819, 0.7791], ["O", 0.467, 0.7978, 0.7454], ["Ti", 0.1674, 0.1269, 0.815], ["O", 0.284, 0.7076, 0.8817], ["O", 0.747, 0.6835, 0.8857], ["Hf", 0.917, 0.9003, 0.775], ["O", 0.0588, 0.1807, 0.7737], ["O", 0.5966, 0.5915, 0.597], ["Ti", 0.6163, 0.5171, 0.6519], ["O", 0.2216, 0.0281, 0.6235], ["Ti", 0.7624, 0.4337, 0.8005], ["O", 0.6223, 0.3444, 0.926], ["O", 0.629, 0.6321, 0.4638], ["O", 0.5104, 0.0242, 0.4967], ["O", 0.5564, 0.09, 0.8162], ["Hf", 0.33, 0.1626, 0.5977], ["Hf", 0.0699, 0.1252, 0.5348], ["O", 0.3991, 0.4195, 0.8751], ["O", 0.8336, 0.7679, 0.5894], ["O", 0.2892, 0.8129, 0.7977], ["O", 0.0736, 0.9593, 0.8158], ["O", 0.1513, 0.4659, 0.8813], ["O", 0.7367, 0.1949, 0.7128], ["Ti", 0.3861, 0.4104, 0.6802], ["Hf", 0.3433, 0.6651, 0.7604], ["O", 0.3433, 0.3661, 0.964], ["O", 0.9664, 0.6973, 0.9448], ["O", 0.7877, 0.0375, 0.79], ["Hf", 0.0627, 0.7677, 0.7006], ["O", 0.4523, 0.0343, 0.5748], ["Ti", 0.8118, 0.3336, 0.6924], ["O", 0.8206, 0.8236, 0.8272], ["O", 0.9985, 0.9931, 0.5777], ["O", 0.4669, 0.2643, 0.5572], ["O", 0.1323, 0.142, 0.8812], ["O", 0.7658, 0.7796, 0.5053], ["O", 0.4046, 0.189, 0.8808], ["O", 0.9031, 0.9269, 0.9738], ["O", 0.9972, 0.5311, 0.5797], ["O", 0.0669, 0.7443, 0.5598], ["O", 0.8737, 0.3771, 0.4705], ["Ti", 0.3788, 0.3934, 0.5301], ["Ti", 0.7375, 0.2173, 0.931], ["Hf", 0.3864, 0.9049, 0.5336], ["O", 0.2661, 0.5475, 0.8092], ["O", 0.3899, 0.1196, 0.9585], ["O", 0.7723, 0.5023, 0.539], ["Ti", 0.9639, 0.683, 0.607], ["O", 0.9747, 0.3075, 0.6907], ["Hf", 0.4455, 0.7093, 0.6096], ["O", 0.4141, 0.7129, 0.9574], ["O", 0.6663, 0.4454, 0.852], ["O", 0.0684, 0.7172, 0.8342], ["O", 0.1154, 0.0959, 0.9727], ["O", 0.3744, 0.4966, 0.7357], ["O", 0.0774, 0.7996, 0.6362], ["Hf", 0.0715, 0.5265, 0.8262], ["O", 0.2749, 0.5091, 0.5556], ["O", 0.3377, 0.2932, 0.6418], ["Ti", 0.3917, 0.5798, 0.8595], ["O", 0.3232, 0.958, 0.8578], ["O", 0.7991, 0.4505, 0.7354], ["O", 0.914, 0.4201, 0.8161], ["O", 0.2218, 0.2928, 0.8267], ["O", 0.5355, 0.6262, 0.8871], ["Hf", 0.5938, 0.8486, 0.7055], ["O", 0.2145, 0.6863, 0.4922], ["Ti", 0.1435, 0.6057, 0.5351], ["O", 0.5583, 0.0107, 0.7377], ["Ti", 0.2696, 0.7476, 0.9393], ["O", 0.417, 0.5556, 0.6488], ["O", 0.1182, 0.1443, 0.4693], ["O", 0.8383, 0.4662, 0.9523], ["Ti", 0.6697, 0.1311, 0.7634], ["O", 0.5029, 0.4986, 0.5096], ["O", 0.325, 0.3436, 0.4787], ["Hf", 0.7002, 0.983, 0.8536], ["O", 0.0183, 0.9287, 0.7228], ["O", 0.2128, 0.2257, 0.5558], ["O", 0.3016, 0.8028, 0.5859], ["O", 0.5603, 0.973, 0.8995], ["O", 0.0964, 0.3431, 0.9452], ["O", 0.3719, 0.869, 0.4663], ["Ti", 0.152, 0.9067, 0.5933], ["O", 0.086, 0.8706, 0.8994], ["Hf", 0.5488, 0.28, 0.8504], ["Ti", 0.5866, 0.1276, 0.5359], ["O", 0.7576, 0.4278, 0.6462], ["O", 0.5102, 0.7625, 0.5483], ["O", 0.944, 0.9959, 0.4968], ["O", 0.7284, 0.6098, 0.7898], ["O", 0.2122, 0.9754, 0.5375], ["O", 0.2935, 0.9177, 0.9463], ["O", 0.2603, 0.3, 0.726], ["O", 0.677, 0.1123, 0.9688], ["O", 0.9604, 0.7149, 0.756], ["Hf", 0.4323, 0.9525, 0.7929], ["O", 0.7139, 0.0293, 0.5565], ["O", 0.5467, 0.3845, 0.6825], ["O", 0.5813, 0.8489, 0.8252], ["O", 0.0394, 0.5123, 0.4984], ["O", 0.7636, 0.8292, 0.7311], ["O", 0.9059, 0.19, 0.9408], ["Ti", 0.0912, 0.3006, 0.7344], ["O", 0.2225, 0.7031, 0.7151], ["O", 0.6369, 0.5996, 0.9754], ["O", 0.9552, 0.2672, 0.546], ["O", 0.2975, 0.0741, 0.7837], ["O", 0.4504, 0.3247, 0.7963], ["O", 0.9482, 0.5701, 0.8768], ["Hf", 0.0108, 0.0372, 0.9197], ["Ti", 0.6378, 0.6915, 0.8349], ["Hf", 0.6464, 0.6312, 0.5311], ["O", 0.8579, 0.965, 0.8899], ["Hf", 0.8466, 0.9135, 0.5457], ["O", 0.683, 0.28, 0.7939], ["Ti", 0.4094, 0.0278, 0.9067], ["Hf", 0.6772, 0.5264, 0.915]]}, "definitions": "The barrier for holes is the channel's valence edge less the insulator's, and that for electrons is the insulator's conduction edge less the channel's. By our own rule, the glass's valence edge passes over one filled level for every 20 anions, which in oxides usually puts it 0.2 to 0.7 eV under the highest, and with nitrogen can put it further. Its conduction edge passes over up to as many empty levels that are spread over fewer than ten atoms.", "run_times": ["r²SCAN and HSE06 on the channel's crystal in our DFT code (8 atoms): 15 s on 16 vCPUs (AMD EPYC).", "melt, quench and vibrations of the glass with PET-MAD, 6 runs (102 atoms): 2,140 to 2,190 s each on 4 vCPUs (AMD EPYC).", "r²SCAN relaxation of the glass in our DFT code, 6 runs (102 atoms): 198 to 529 s each on 16 vCPUs (AMD EPYC, Intel Xeon).", "levels of the glass in our DFT code, once with HSE06 and twice with dielectric-dependent PBE0, 6 runs (102 atoms): 435 to 1,007 s each on 16 vCPUs (AMD EPYC, Intel Xeon).", "melt and quench of the insulator on the channel with PET-MAD, 10 runs (220 atoms): 542 to 1,390 s each on 16 vCPUs (AMD EPYC, Intel Xeon).", "r²SCAN relaxation of the stack in our DFT code, 10 runs (220 atoms): 219 to 603 s each on 16 vCPUs (AMD EPYC, Intel Xeon)."]}